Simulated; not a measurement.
{"formula": "Zr3Ru4P4", "space_group": "Immm", "property": "relaxed structure and formation energy", "method": {"name": "r²SCAN", "program": "dft", "known_error": "On compounds other than oxides and halides in our tests, it missed measured formation enthalpies by 0.06 eV per atom and volumes by 1.6% on average. Its competing phases and elements may have used any of our builds. Put on one zero, their energies agreed within 0.13 meV per atom in nine of ten, but about one magnetic run in fifty ended in another state."}, "notes": ["A learned potential took the relaxation's first steps, and DFT finished it. No distortion of lower symmetry was looked for, except any that an order of spins or orbitals brings, so the crystal may be unstable against one.", "The hull is built from a list of measured and predicted phases of these elements, in the same method. Most of those were relaxed by a learned potential and then loosely by DFT, which in a few left the potential's cell as it was.", "In our tests the cohesive energies of 22 transition metals missed by 0.4 eV per atom on average, and a compound carries its elements' errors in proportion.", "The states at the Fermi level are averaged over about 0.1 eV.", "A label such as Zr1 counts that element's sites, in the structure's order.", "The formation energy is relative to ω-Zr (lower in r²SCAN than its usual form), hcp Ru and black P (measured enthalpies usually start from red P or else from white P, which lies higher).", "Our list of phases has no other structure of this formula, so none was compared."], "values": {"formation_energy_eV_per_atom": -1.076, "energy_above_hull_meV_per_atom": 42, "cohesive_energy_eV_per_atom": 6.15, "band_gap_eV": 0.0, "states_at_fermi_level_per_eV_per_atom": 0.42, "unenhanced_sommerfeld_coefficient_mJ_per_K2_per_mol_of_atoms": 0.98, "density_g_per_cm3": 8.05, "volume_Å3_per_atom": 15.03, "magnetic_order": "none", "dimensions_of_bonding": 3, "is_polar": false, "nearest_neighbours_Å": {"Ru–P": 2.29, "Zr–P": 2.76}, "neighbours": {"Zr1": "6 P (4 at 2.76 and 2 at 2.79 Å), 8 Ru at 3.22 Å and 6 Zr (4 at 3.74 and 2 at 3.81 Å) [ZrP₆ octahedron]", "Zr2": "6 P (2 at 2.79 and 4 at 2.81 Å), 6 Ru (4 at 2.89 and 2 at 2.97 Å) and 5 Zr (1 at 2.98, 2 at 3.74 and 2 at 3.81 Å) [distorted ZrP₆ trigonal prism; 2 more P at 3.67 Å]", "Ru": "4 P (1 at 2.29, 2 at 2.42 and 1 at 2.45 Å), 3 Ru (1 at 2.76 and 2 at 2.78 Å) and 5 Zr (2 at 2.89, 1 at 2.97 and 2 at 3.22 Å) [RuP₄ tetrahedron, angles 104 to 113°]", "P1": "2 Ru at 2.29 Å (148° apart) and 6 Zr (2 at 2.76 and 4 at 2.81 Å)", "P2": "6 Ru (4 at 2.42 and 2 at 2.45 Å) and 3 Zr at 2.79 Å"}, "lowest_mixture_of_other_formulas": [{"formula": "ZrRuP", "space_group": "Pnma", "share_of_atoms": 0.436, "formation_energy_eV_per_atom": -1.219, "structure_is_from": "the Materials Project"}, {"formula": "Zr2Ru12P7", "space_group": "P-6", "share_of_atoms": 0.382, "formation_energy_eV_per_atom": -0.795, "structure_is_by_analogy": true}, {"formula": "ZrP", "space_group": "P6_3/mmc", "share_of_atoms": 0.182, "formation_energy_eV_per_atom": -1.557, "structure_is_from": "the Materials Project"}], "energy_above_that_mixture_meV_per_atom": 42}, "structure": {"cell": {"a": 3.811, "b": 6.865, "c": 12.64}, "sites": [["Zr", "2a", 0, 0, 0], ["Zr", "4j", 0.5, 0, 0.3821], ["Ru", "8l", 0, 0.299, 0.3258], ["P", "4h", 0, 0.2083, 0.5], ["P", "4i", 0, 0, 0.2205]], "relaxed_in": "r²SCAN", "before_relaxation": {"source": "a calculated one from the Alexandria database", "space_group": "Immm", "cell": {"a": 3.829, "b": 6.897, "c": 12.724}, "sites": [["Zr", "2a", 0, 0, 0], ["Zr", "4j", 0.5, 0, 0.3828], ["Ru", "8l", 0, 0.2992, 0.326], ["P", "4h", 0, 0.207, 0.5], ["P", "4i", 0, 0, 0.2204]]}}, "notes_on_the_results": {"notes": ["Through its 6 P, Zr1 shares edges with 6 Zr and 8 Ru, and corners with 12 Zr (Zr–P–Zr 137 to 147°) and 4 Ru. Through its 6 P, Zr2 shares faces with 3 Zr, edges with 4 Zr and 6 Ru, and corners with 6 Zr (Zr–P–Zr 137 to 147°) and 8 Ru. Through its 4 P, Ru shares edges with 5 Zr and 3 Ru, and corners with 5 Zr and 10 Ru (Ru–P–Ru 104 to 152°).", "No lower state came from starting with parallel or opposed spins."]}, "run_times": {"relaxation_and_ground_state": ["The learned potential PET-MAD, first guess at the structure, which DFT may not use (11 atoms): 8 s on 4 vCPUs (AMD EPYC).", "r²SCAN single point, 8 runs (11 atoms): from 10 s (192 k-points, light settings) to 26 s (192 k-points, spin-polarised, light settings) on 4 vCPUs (AMD EPYC), summing to 2.3 min.", "r²SCAN single point, 3 runs (spin-polarised, light settings): from 8 s (11 atoms, 192 k-points) to 15 s (22 atoms, 96 k-points) on 16 vCPUs (AMD EPYC), summing to 37 s.", "r²SCAN relaxation (11 atoms, 240 k-points, 6 steps): 11 s on 16 vCPUs (AMD EPYC).", "r²SCAN single point with band energies (11 atoms, 300 k-points, bands at 233 k-points): 11 s on 16 vCPUs (AMD EPYC).", "Together these used 25 vCPU-minutes."]}}